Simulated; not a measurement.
{"formula": "Hf2BiP", "space_group": "P6_3/mmc", "property": "electric field gradients and quadrupole couplings", "method": {"name": "r²SCAN", "program": "dft", "known_error": "In our tests on 74 crystals, 83 quadrupole couplings of various elements lay typically 10% from the measured ones, and within 25% four times in five, though small ones can be far off."}, "notes": ["The gradients are for atoms at rest. Vzz is the tensor's principal value of largest size. A coupling is the size of eQVzz/h, for the isotope's tabulated quadrupole moment Q (Stone, IAEA, INDC(NDS)-0833, 2021, and for Bi arXiv:2503.19488). The gradients are calculated with harder PAW data than usual, which can change the gradients at elements other than Bi by about a tenth.", "Spin–orbit coupling is left out, which can move the gradients at and beside Hf and Bi. In our tests it moved some heavy elements' by next to nothing, and Bi's in Bi₂Se₃ by over half."], "caution": "Some of these results are doubtful; see the notes after them.", "values": {"sites": {"Hf": {"Vzz_1e21_V_per_m2": -3.83, "asymmetry": 0.0, "isotope": "177Hf", "quadrupole_coupling_size_MHz": 312, "highest_NQR_line_MHz": 66.9}, "Bi": {"Vzz_1e21_V_per_m2": -11.5, "asymmetry": 0.0, "Vzz_axis": "along c", "isotope": "209Bi", "quadrupole_coupling_size_MHz": 117, "highest_NQR_line_MHz": 19.5}, "P": {"Vzz_1e21_V_per_m2": -0.02}}}, "structure": {"cell": {"a": 3.836, "c": 13.338}, "sites": [["Hf", "4f", "1/3", "2/3", 0.598], ["Bi", "2c", "1/3", "2/3", 0.25], ["P", "2a", 0, 0, 0]], "relaxed_in": "r²SCAN", "starting_structure": "a calculated one, made by putting other elements into a structure from the Materials Project or the Crystallography Open Database and relaxing it with the learned potential PET-OMat"}, "ground_state": {"method": "r²SCAN", "program": "dft", "energy_above_hull_meV_per_atom": 0, "magnetic_order": "none"}, "notes_on_the_results": {"notes": ["By Löwdin's projections, Bi's p orbital along the axis of Vzz holds 1.27 electrons, and the two across it 1.19 each on average. These counts move charge from anions to cations, so they compare only between sites with like neighbours, and to about 0.03 electron. In our tests an imbalance of under 0.2 electron followed the gradient poorly.", "At Hf and P, a coarser mesh of k-points may change the gradient by up to a quarter, or by 0.04 × 10²¹ V/m² where it is small.", "At P the asymmetry comes out as 0.00. Only Vzz is given as a value, and it shows only that the gradient is near zero, since in a metal so small a one may be mostly the k-mesh's noise."]}, "run_times": {"this_property": ["r²SCAN single point with electric field gradients (8 atoms, 2,646 k-points, 800 eV cutoff): 26 s on 16 vCPUs (AMD EPYC).", "r²SCAN single point with electric field gradients (8 atoms, 1,445 k-points, 800 eV cutoff): 56 s on 4 vCPUs (AMD EPYC).", "r²SCAN single point (8 atoms, 676 k-points): 21 s on 4 vCPUs (AMD EPYC).", "Together these used 12 vCPU-minutes."]}}